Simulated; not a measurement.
{"material": "amorphous SiO₂/largely crystalline HfO₂ with an oxide layer of 75% Eu and 25% Pr", "family": "dipole layers between amorphous silica and largely crystalline hafnia", "design": {"dopant": "Eu", "codopant": "Pr", "share": 25}, "added_cations_1e14_per_cm2": {"Eu": 5.44, "Pr": 1.81}, "method": "Learned potentials made this structure. NEP89 quenched the two films, and PET-MAD relaxed them, and then, with every mass set to 25 u, melted the middle of the stack at 5000 K, held it at 3200 K for 4.5 ps, cooled it to 1400 K in 9 ps and then to 100 K, and relaxed it. r²SCAN in VASP at 420 eV (PAW, Γ point, dipole correction) then relaxed it for up to 12 steps, towards 0.12 eV/Å. Atoms tagged 0 stayed where the potentials put them, and those tagged 2 moved as one body. A threshold shift is the vacuum step of a blank, which is the same stack with a layer of HfO₂, less this stack's. The learned potential is poor for open 4f shells, so it melted Y in place of Eu, and only the DFT relaxation tells the two apart. There Eu is trivalent, with its 4f electrons held in the core, so their levels are left out of the gap. The learned potential is poor for open 4f shells, so it melted La in place of Pr, and only the DFT relaxation tells the two apart. There Pr is trivalent, with its 4f electrons held in the core, so their levels are left out of the gap. Our DFT code has no PAW file of Eu, Gd or Yb with 4f in the core, so VASP calculated these cells. The undoped ones are our DFT code's.", "check_against_measurements": "This method missed its check: for six elements, differences between mean shifts were 0.32 V off, where 0.25 was allowed and predicting no change gives 0.44. That supports a large change's direction, and not its size. The other quantities are unchecked. No measured shift was compared for Eu. No measured shift was compared for Pr.", "limits": "There is no silicon channel, gate metal or fixed charge, and the layer was put at the interface by hand. The potentials have no explicit long-range electrostatics. PET-MAD's energies favour large dipoles more than r²SCAN's do, so it probably exaggerates differences between layers. The slab's free faces can set its gap. The melt's height is fixed by an assumed volume for each oxide, which the added thickness mostly repeats.", "note": "This is one small glass. Its step scatters from glass to glass by 0.6 to 1.2 V, depending on the layer, so only the mean of many is a prediction. A state's shares are of its weight inside VASP's PAW spheres, and another division would give other shares.", "caution": "Some of these results are doubtful; see the notes after them.", "zero_of_the_shifts": "The blank only adds HfO₂ to HfO₂, which should shift nothing, yet its vacuum step lies 0.26 ± 0.05 V from that of the stack with no layer, for an unknown cause. So the zero of these shifts is unsure by about that much, and those from the blank were mostly more negative than the measured ones.", "threshold_shift_of_all_cells_V": {"mean": -0.383, "standard_error": 0.066, "cells": 128, "mean_from_the_stack_with_no_layer": -0.118}, "r2SCAN": {"vacuum_step_hafnia_less_silica_eV": -1.433, "slab_gap_eV": 3.86, "highest_filled_state_shares": {"Si": 0.0, "O": 0.9, "Hf": 0.02, "Pr": 0.01, "Eu": 0.08}, "lowest_empty_state_shares": {"Si": 0.02, "O": 0.17, "Hf": 0.03, "Pr": 0.01, "Eu": 0.78}, "threshold_shift_V": -0.499, "largest_force_left_eV_per_angstrom": 0.702, "dopants": {"Eu": {"effective_coordination_number": 4.92, "oxygen_bond_angstrom": 2.282, "share_of_its_oxygens_on_Si": 0.5, "share_of_its_oxygens_on_Hf": 0.46}, "Pr": {"effective_coordination_number": 6.53, "oxygen_bond_angstrom": 2.45, "share_of_its_oxygens_on_Si": 0.31, "share_of_its_oxygens_on_Hf": 0.69}}, "Si_O_Si_bridges": 42, "oxygens_on_one_Si": 12, "O_O_bonds": 0}, "structure_from_the_learned_potentials": {"cell_angstrom": [10.5, 10.5, 29.0], "elements": "Si O O O O Si Si O O O Si O Si O O Si Si O Si Si O O O O O O O Si O O Si O O O O O O O Si O Si Si O O Si O Si O O O O Si O O O O Si O O O Si O O Si O O Si O O Si Si Si O Hf Hf O O O O O O O O Hf O Hf O O O O O Hf O Hf O Hf O O O O O Hf Hf O O Hf Hf O O O O O Hf Hf O O O O Hf Hf O O O O Hf Hf O O O O Hf Hf O O Hf Hf O Hf Hf O O O Hf O Pr O O O O O O O O O O Eu Eu O Eu Eu Eu Eu Pr O", "tags": "00000101101101110010101010110010110000110110010101101101111000011010010022122212111111222121212112212111221211122211112212211211122222211221221111111111111111111111", "positions_angstrom": [[2.89, 8.423, 5.659], [7.888, 6.806, 6.008], [8.286, 2.009, 6.986], [9.665, 8.575, 5.511], [4.387, 8.602, 5.084], [5.146, 8.468, 14.076], [6.776, 9.222, 8.541], [4.315, 3.815, 9.318], [6.591, 7.708, 14.461], [8.072, 8.752, 7.677], [10.365, 8.366, 13.728], [10.191, 5.124, 10.68], [1.938, 3.24, 6.726], [5.84, 2.069, 10.504], [7.037, 2.545, 12.783], [9.055, 5.985, 9.777], [1.843, 8.073, 8.2], [3.144, 2.26, 6.247], [7.58, 6.926, 13.368], [1.388, 6.0, 6.201], [4.767, 1.485, 12.958], [4.971, 0.527, 5.494], [9.137, 7.18, 13.844], [1.742, 9.541, 5.302], [9.796, 9.781, 14.328], [8.966, 5.626, 8.196], [7.31, 5.339, 13.377], [2.443, 2.988, 12.518], [0.643, 9.047, 7.659], [0.4, 2.81, 6.422], [9.139, 0.73, 9.589], [2.182, 4.626, 5.964], [1.599, 8.278, 9.814], [0.921, 3.679, 12.341], [7.006, 9.18, 5.249], [5.868, 2.868, 5.938], [1.496, 6.551, 7.733], [10.315, 5.756, 5.904], [0.135, 8.6, 10.563], [6.144, 8.6, 9.9], [8.16, 8.385, 6.083], [6.089, 1.465, 12.004], [6.868, 3.37, 18.101], [10.125, 0.452, 6.032], [8.85, 5.644, 6.572], [3.943, 7.762, 14.798], [0.329, 9.528, 6.122], [10.002, 10.046, 10.297], [4.987, 1.571, 7.998], [2.716, 2.557, 10.94], [9.558, 7.507, 10.01], [9.874, 1.693, 7.003], [7.654, 0.087, 9.125], [6.673, 10.441, 11.844], [2.157, 7.042, 5.224], [5.027, 8.536, 12.438], [6.328, 8.889, 11.501], [2.26, 5.043, 10.404], [7.458, 7.851, 12.03], [5.635, 9.435, 7.414], [4.702, 1.822, 6.405], [6.578, 3.609, 8.3], [3.113, 8.473, 7.276], [1.103, 5.144, 11.533], [9.137, 0.808, 19.34], [1.97, 3.516, 8.311], [2.772, 3.679, 9.716], [10.328, 1.296, 8.488], [8.047, 4.34, 6.108], [5.463, 2.719, 9.076], [7.188, 3.207, 6.83], [5.518, 9.542, 5.801], [3.461, 2.104, 22.088], [10.46, 0.634, 23.481], [1.658, 7.375, 18.47], [6.956, 2.104, 22.093], [5.206, 4.591, 23.858], [5.212, 7.032, 23.909], [4.891, 5.784, 19.302], [5.212, 9.841, 23.854], [0.297, 8.565, 12.185], [7.106, 6.017, 17.99], [1.924, 0.513, 19.269], [3.974, 0.896, 14.786], [5.288, 8.804, 20.28], [10.324, 4.806, 19.8], [10.458, 4.632, 21.901], [10.455, 7.355, 22.096], [10.466, 9.883, 21.897], [3.483, 4.099, 13.121], [1.713, 9.838, 23.852], [3.469, 4.456, 19.85], [3.458, 4.632, 21.903], [5.194, 2.084, 17.818], [10.459, 2.106, 22.095], [6.843, 4.763, 19.656], [1.815, 5.829, 19.7], [3.459, 7.353, 22.098], [8.707, 4.591, 23.857], [4.642, 5.252, 15.433], [6.963, 7.351, 22.09], [0.134, 10.085, 19.78], [2.107, 10.416, 17.19], [3.233, 8.762, 18.118], [1.713, 1.78, 23.905], [3.462, 0.634, 23.48], [3.584, 9.849, 19.842], [8.705, 7.036, 23.916], [0.519, 9.181, 17.975], [3.646, 3.394, 18.096], [1.254, 1.682, 16.717], [3.465, 9.878, 21.898], [6.959, 5.885, 23.485], [8.707, 3.221, 22.383], [5.404, 9.945, 14.74], [2.248, 1.833, 13.654], [3.958, 0.653, 16.958], [8.75, 8.819, 20.099], [6.958, 0.636, 23.484], [8.708, 8.471, 22.381], [5.018, 0.732, 19.462], [1.706, 4.588, 23.857], [8.713, 9.844, 23.849], [5.249, 3.439, 20.296], [8.639, 2.286, 18.09], [1.708, 8.469, 22.381], [10.138, 3.756, 18.035], [1.714, 8.613, 20.29], [6.981, 0.852, 17.89], [5.207, 1.784, 23.911], [5.208, 3.224, 22.383], [5.212, 8.469, 22.382], [1.703, 7.03, 23.911], [6.959, 9.881, 21.9], [10.454, 5.884, 23.486], [6.839, 10.075, 19.619], [0.957, 4.668, 15.364], [1.71, 3.222, 22.381], [3.456, 5.883, 23.488], [6.878, 8.785, 18.137], [8.707, 1.784, 23.91], [6.96, 4.629, 21.902], [8.422, 7.404, 18.526], [8.654, 3.435, 20.15], [7.776, 9.914, 16.023], [10.311, 6.461, 18.166], [5.154, 2.341, 15.648], [1.608, 3.462, 20.26], [0.871, 7.662, 14.799], [8.602, 5.96, 20.036], [7.758, 5.388, 10.485], [2.203, 10.306, 15.191], [1.437, 6.228, 12.607], [2.454, 6.266, 17.022], [8.779, 7.932, 16.585], [1.651, 3.761, 17.15], [0.386, 1.159, 14.805], [9.062, 1.45, 16.253], [5.501, 3.886, 14.068], [8.488, 3.745, 11.628], [2.611, 5.997, 14.463], [10.07, 6.302, 15.858], [4.953, 6.738, 17.117], [8.85, 1.982, 10.547]]}, "structure_after_r2SCAN": {"cell_angstrom": [10.5, 10.5, 29.0], "elements": "Si O O O O Si Si O O O Si O Si O O Si Si O Si Si O O O O O O O Si O O Si O O O O O O O Si O Si Si O O Si O Si O O O O Si O O O O Si O O O Si O O Si O O Si O O Si Si Si O Hf Hf O O O O O O O O Hf O Hf O O O O O Hf O Hf O Hf O O O O O Hf Hf O O Hf Hf O O O O O Hf Hf O O O O Hf Hf O O O O Hf Hf O O O O Hf Hf O O Hf Hf O Hf Hf O O O Hf O Pr O O O O O O O O O O Eu Eu O Eu Eu Eu Eu Pr O", "tags": "00000101101101110010101010110010110000110110010101101101111000011010010022122212111111222121212112212111221211122211112212211211122222211221221111111111111111111111", "positions_angstrom": [[2.89, 8.423, 5.659], [7.888, 6.806, 6.008], [8.286, 2.009, 6.986], [9.665, 8.575, 5.511], [4.387, 8.602, 5.084], [4.808, 8.109, 13.777], [6.776, 9.222, 8.541], [4.326, 3.774, 9.417], [6.277, 7.374, 14.152], [8.072, 8.752, 7.677], [10.263, 7.841, 13.659], [10.105, 4.973, 10.544], [1.938, 3.24, 6.726], [5.965, 1.996, 10.437], [6.99, 2.24, 12.757], [9.01, 5.943, 9.77], [1.843, 8.073, 8.2], [3.144, 2.26, 6.247], [7.412, 6.636, 13.16], [1.388, 6.0, 6.201], [4.6, 1.278, 12.673], [4.971, 0.527, 5.494], [9.022, 6.738, 13.45], [1.742, 9.541, 5.302], [9.494, 9.216, 14.164], [8.966, 5.626, 8.196], [7.251, 5.026, 13.343], [2.237, 2.749, 12.341], [0.643, 9.047, 7.659], [0.4, 2.81, 6.422], [9.223, 0.621, 9.624], [2.182, 4.626, 5.964], [1.643, 8.215, 9.816], [0.732, 3.486, 12.193], [7.006, 9.18, 5.249], [5.868, 2.868, 5.938], [1.496, 6.551, 7.733], [10.315, 5.756, 5.904], [0.196, 8.478, 10.596], [6.055, 8.499, 9.767], [8.16, 8.385, 6.083], [6.026, 1.25, 11.909], [6.251, 3.063, 17.321], [10.125, 0.452, 6.032], [8.85, 5.644, 6.572], [3.619, 7.386, 14.499], [0.329, 9.528, 6.122], [10.123, 9.953, 10.316], [4.987, 1.571, 7.998], [2.57, 2.393, 10.768], [9.587, 7.428, 10.037], [9.874, 1.693, 7.003], [7.708, 0.024, 9.183], [6.566, 10.208, 11.779], [2.157, 7.042, 5.224], [4.782, 8.286, 12.145], [6.166, 8.68, 11.37], [2.194, 4.941, 10.459], [7.265, 7.606, 11.866], [5.635, 9.435, 7.414], [4.702, 1.822, 6.405], [6.578, 3.609, 8.3], [3.113, 8.473, 7.276], [0.94, 4.99, 11.473], [8.921, 0.676, 18.308], [1.97, 3.516, 8.311], [2.754, 3.631, 9.705], [10.328, 1.296, 8.488], [8.047, 4.34, 6.108], [5.477, 2.704, 9.075], [7.188, 3.207, 6.83], [5.518, 9.542, 5.801], [2.844, 1.726, 21.24], [9.843, 0.255, 22.633], [1.093, 6.982, 17.947], [6.339, 1.725, 21.244], [4.588, 4.213, 23.01], [4.594, 6.654, 23.061], [4.505, 5.511, 18.855], [4.595, 9.462, 23.006], [0.321, 8.379, 12.213], [6.654, 5.637, 17.307], [1.319, 0.206, 18.404], [3.597, 0.53, 14.361], [4.613, 8.407, 19.415], [9.709, 4.46, 19.018], [9.84, 4.253, 21.053], [9.838, 6.977, 21.248], [9.849, 9.504, 21.049], [3.25, 3.815, 13.016], [1.096, 9.46, 23.004], [2.851, 4.458, 18.922], [2.841, 4.254, 21.054], [4.608, 1.838, 17.426], [9.841, 1.728, 21.247], [6.324, 4.4, 18.923], [1.107, 5.679, 19.431], [2.842, 6.974, 21.25], [8.089, 4.213, 23.008], [4.402, 4.97, 15.263], [6.346, 6.973, 21.241], [-0.434, 9.801, 18.966], [1.465, 9.708, 16.253], [2.639, 8.372, 17.374], [1.096, 1.401, 23.056], [2.844, 0.255, 22.631], [2.923, 9.587, 19.002], [8.088, 6.657, 23.068], [-0.116, 8.702, 17.315], [3.071, 3.092, 17.422], [0.328, 0.79, 15.857], [2.848, 9.499, 21.049], [6.342, 5.507, 22.637], [8.09, 2.843, 21.535], [5.067, 9.582, 14.453], [1.968, 1.501, 13.328], [3.117, 0.407, 16.421], [8.124, 8.604, 19.297], [6.34, 0.257, 22.635], [8.091, 8.093, 21.532], [4.446, 0.37, 18.867], [1.089, 4.209, 23.009], [8.095, 9.466, 23.0], [4.642, 3.042, 19.407], [7.97, 1.973, 17.181], [1.091, 8.09, 21.532], [9.332, 3.523, 17.133], [1.165, 8.356, 19.51], [6.451, 0.47, 17.348], [4.589, 1.406, 23.063], [4.591, 2.845, 21.535], [4.594, 8.091, 21.534], [1.085, 6.652, 23.062], [6.342, 9.503, 21.052], [9.837, 5.505, 22.638], [6.158, 9.626, 18.899], [0.689, 4.085, 15.233], [1.092, 2.843, 21.533], [2.839, 5.505, 22.64], [6.341, 8.37, 17.366], [8.089, 1.406, 23.062], [6.343, 4.251, 21.053], [7.932, 7.055, 17.826], [8.043, 3.099, 19.374], [7.379, 9.502, 15.467], [9.832, 6.045, 17.583], [4.731, 1.906, 15.32], [0.932, 3.176, 19.185], [0.575, 7.139, 14.894], [8.053, 5.67, 19.386], [7.684, 5.383, 10.457], [1.94, 9.756, 14.358], [1.145, 6.032, 12.6], [2.387, 5.675, 17.151], [8.318, 7.37, 15.929], [0.987, 2.58, 16.903], [-0.211, 0.698, 13.821], [8.295, 1.24, 15.334], [5.307, 3.566, 14.0], [8.332, 3.63, 11.577], [2.33, 5.45, 14.509], [9.426, 5.386, 15.461], [4.583, 6.65, 16.794], [8.998, 1.751, 10.742]]}, "notes_on_the_results": {"known_limit": "Where our DFT code holds a lanthanide's 4f shell in the core, it uses pslibrary's PAW files with an added f projector. That projector was set by agreement with VASP, so a repeat in VASP isn't wholly independent. "}, "run_times": ["melt and quench of 2 cells with the learned potential PET-MAD, 64 runs (164 atoms): 2,054 to 5,279 s each on 4 vCPUs (AMD EPYC, Intel Xeon).", "r²SCAN relaxation in VASP, 128 runs (164 atoms): 1,186 to 5,922 s each on 16 vCPUs (AMD EPYC, Intel Xeon).", "HSE06 single point in VASP, 4 runs (164 atoms): 1,214 to 2,394 s each on 16 vCPUs (AMD EPYC)."]}